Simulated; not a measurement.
{"formula": "C22H20Mn2N4O12P2", "space_group": "P-1", "property": "refractive index and optical absorption", "method": {"name": "r²SCAN+rVV10 by independent particles, moved to HSE06's gap, without excitons, local fields, phonons or spin–orbit coupling", "program": "dft", "known_error": "We have no test on magnets, and in our tests on 54 other crystals with direct gaps over 1.2 eV, it missed the refractive index measured below the gap by 3% on average."}, "notes": ["The onsets share the error of HSE06's gap. In our tests on eight chalcogenides of divalent manganese, HSE06 missed the measured gap by 0.3 eV on average, and was about 1 eV too narrow in the one oxide.", "Coordinates of k are in the reciprocal axes of the conventional cell.", "The remaining notes are on the crystal's structure and ground state.", "Without a U, the gap in r²SCAN+rVV10 of a compound with moments on an open d shell can be several times too narrow.", "r²SCAN+rVV10 can choose the wrong magnetic order, or give one to a crystal that really has none."], "caution": "Some of these results are doubtful; see the notes after them.", "values": {"refractive_index_at_long_wavelengths": 1.7, "electronic_permittivity": 2.89, "refractive_index_at_589_nm": 1.74, "refractive_index_at_589_nm_by_polarisation": {"at 29° from a": 1.54, "at 30° from c": 1.75, "at 50° from b": 1.9}, "birefringence_at_long_wavelengths": 0.322, "birefringence_at_589_nm": 0.362, "abbe_number": 25, "onset_of_direct_absorption_at_1_per_μm_eV": 3.14, "onset_above_band_gap_eV": 0.11, "onset_of_direct_absorption_at_10_per_μm_eV": 5.02, "direct_absorption_at_589_nm_per_μm": 0, "efficiency_of_an_ideal_solar_cell_0.5_μm_thick_by_direct_absorption_percent": 1.6}, "structure": {"cell": {"a": 7.841, "b": 9.284, "c": 9.383, "alpha": 94.81, "beta": 99.55, "gamma": 107.52}, "sites": [["N", "2i", 0.0543, 0.2947, 0.1304], ["N", "2i", 0.2188, 0.9338, 0.8105], ["H", "2i", 0.0874, 0.3701, 0.736], ["H", "2i", 0.1424, 0.8621, 0.2171], ["H", "2i", 0.2475, 0.7697, 0.4306], ["H", "2i", 0.2643, 0.4957, 0.2007], ["H", "2i", 0.2737, 0.0684, 0.1663], ["H", "2i", 0.2968, 0.5516, 0.9479], ["H", "2i", 0.3628, 0.04, 0.6626], ["H", "2i", 0.4141, 0.3819, 0.4006], ["H", "2i", 0.4464, 0.734, 0.1623], ["H", "2i", 0.5052, 0.2785, 0.101], ["Mn", "2i", 0.0027, 0.2577, 0.3499], ["C", "2i", 0.0495, 0.7814, 0.1272], ["C", "2i", 0.0586, 0.8052, 0.9837], ["C", "2i", 0.0704, 0.9839, 0.457], ["C", "2i", 0.0795, 0.3474, 0.8465], ["C", "2i", 0.1784, 0.4189, 0.1046], ["C", "2i", 0.1952, 0.9392, 0.9493], ["C", "2i", 0.1959, 0.4493, 0.9647], ["C", "2i", 0.2965, 0.0633, 0.0555], ["C", "2i", 0.3454, 0.0499, 0.7749], ["C", "2i", 0.4269, 0.1832, 0.0172], ["C", "2i", 0.4528, 0.1766, 0.8742], ["P", "2i", 0.2928, 0.584, 0.5393], ["O", "2i", 0.1063, 0.862, 0.4759], ["O", "2i", 0.1365, 0.0781, 0.378], ["O", "2i", 0.1583, 0.6047, 0.629], ["O", "2i", 0.253, 0.4229, 0.4621], ["O", "2i", 0.308, 0.6918, 0.4158], ["O", "2i", 0.4852, 0.6353, 0.6446]], "relaxed_in": "r²SCAN+rVV10", "starting_structure": "a measured one from the Crystallography Open Database"}, "ground_state": {"method": "r²SCAN+rVV10", "program": "dft", "energy_above_hull_meV_per_atom": 183, "magnetic_order": "antiferromagnetic"}, "notes_on_the_results": {"notes": ["Every transition is moved up by 1.63 eV, which makes the least direct gap 3.04 eV, as in HSE06. That is also its band gap, to within 0.02 eV.", "The transition across r²SCAN+rVV10's least direct gap, at the zone-boundary point k = (0, 0, 0.5), is forbidden or nearly so: its Kane energy 2|p|²/m is under 0.01 eV. The first transition at that point whose mean Kane energy is 1 eV or more lies 2.06 eV higher.", "Some polarisation reaches 1 per μm at 3.04 eV, and each has done so by 4.95 eV. But they don't all reach it at once until 5.37 eV.", "Up to 10 eV, the mean ε₂, smoothed, has 6 peaks, of which the lowest in energy and the most prominent are 0.26 at 4.5 eV, 3.4 at 5.5 eV, 2.5 at 6.4 eV and 3.3 at 7.3 eV.", "Sunlight (AM1.5G) offers 1.7 mA/cm² above the band gap of 3.03 eV, of which a film 500 nm thick on a mirror, with no reflection at its front, absorbs 0.7. With only the radiative loss of a perfect absorber with that gap, a film's efficiency would be 1.6%. That is as uncertain as the absorption near the edge.", "The shift exceeds the gap that it corrects, so the strength of the absorption near the edge is uncertain. Where that absorption is strong, the index is uncertain too, even at long wavelengths. In a magnet one shift for all transitions is crude, and those within an ion's own shell, which colour many such crystals, are missing. Local fields would lower the index and the absorption most for light polarised perpendicular to its chains."]}, "run_times": {"this_property": ["HSE06 single point with band energies (62 atoms, 12 k-points, bands at 7 k-points, spin-polarised): 2.0 min on 32 vCPUs (AMD EPYC).", "r²SCAN+rVV10 single point with independent-particle optics, 2 runs (62 atoms, 60 k-points, spin-polarised): 4.8 min (1 k-point for the optics, 85 empty bands) and 71 min (162 empty bands) on 16 vCPUs (AMD EPYC).", "Together these used 21 vCPU-hours."]}}